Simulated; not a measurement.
{"reaction": "[In(H₂O)₆]³⁺ + N₂H₄ ⇌ [In(N₂H₅)(OH)(H₂O)₄]³⁺ + H₂O", "what": "Binding of N₂H₄, to give In(III) with 1 × hydrazine, at a net charge of +3", "ligand": {"name": "hydrazine", "as_a_neutral_molecule": "N₂H₄", "SMILES_without_its_movable_protons,_and_with_its_donors_numbered": "[NH2:1][NH2:2]"}, "about": "An equilibrium in water at 25 °C and infinite dilution, of the sort that decides what wet etches, cleans and polishes dissolve and keep in solution. A complex here has one central atom, and is given in its lowest form found, with whatever number of bound waters that has. Ions and ligands are crossed to fill series, so many of these species would really precipitate, polymerise or react further, or form too slowly to be seen, and none of that is considered.", "series": ["Binding of N₂H₄, to give M(III) with 1 × hydrazine, at a net charge of +3", "Binding of L, with a charge of 0, to give In(III) with 1 × L, at a net charge of +3", "Binding of N₂H₄, to give In(III) with n × hydrazine, at a net charge of +3"], "method": {"solvent": "There are two models of the water, both inside a continuum. The fuller one gives each solute 12 explicit outer waters, beyond any that are bound to its centre. The other has no outer waters. The continuum has no hydrogen bonds, and hydrates small or highly charged ions too weakly, so without outer waters a reaction that neutralises charge is often too favourable by many powers of ten.", "structures": "The learned potential OrbMol-v2, with a cheap continuum and corrections from DFT, searched the number of bound waters, the donors, the protons' places, the shape and the conformation. The lowest forms were then relaxed in B3LYP-D4 by PySCF, in C-PCM water with SMD's radii, with def2-SVP on H to F, def2-TZVP on heavier atoms (less the main groups' f functions), and diffuse functions on N, chalcogens and halogens. They were ranked by their free energy in ωB97M-V, the main method, less 8 kJ/mol for each bound water, which is our estimate of its gain from outer waters. The lowest was given outer waters, as were any close second and any likely form with one or two more bound waters, which may last only among outer ones. The lowest of those was then taken, by that method and the potential's vibrations, or by DFT's own where those were in doubt. It's used in every method. The model with no outer waters uses the form from which that cluster was begun, which needn't be its own lowest. Except under its clusters, a species is described below as it is with no outer waters.", "outer_waters": "The learned potential searched about 250 arrangements of the outer waters on that form, and B3LYP-D4 relaxed the whole of the likeliest cluster in which the solute keeps its protons and ligands. Its vibrations are from one-sided differences of DFT's forces, less the potential's estimate of their anharmonic error. A solute X has the chemical potential of X(H₂O)₁₂, less that of (H₂O)₁₂ at a twelfth of the liquid's concentration. One minimum so stands for the liquid's many arrangements. Bound waters may come off as it relaxes, which leaves more than 12 outer ones, and those further ones are subtracted at water's own chemical potential. The solute's conformation isn't searched again among the waters, so it may keep an inner hydrogen bond that they would really open. A free ligand, or an ion with only water's ligands, usually has the mean of two or three independent searches. Any CCSD(T) value with outer waters is ωB97M-V's, plus what CCSD(T) changes in the reaction without them, in which each proton is for this counted as H₃O⁺ less H₂O. There is none if a species has another form among the waters.", "free_energies": "All methods share the terms for nuclear motion: a rigid rotor with B3LYP-D4's unscaled harmonic vibrations, from differences of its forces, with Grimme's free-rotor entropy for modes under about 100 cm⁻¹. Small imaginary wavenumbers, which waters' nearly free turns often give, count as real. The terms include the spin's multiplicity and the symmetry number, which for a complex and its clusters is that of its donors on the nearest ideal polyhedron, halved if it's chiral and its ligand isn't. A linear complex has the whole molecule's, if that is larger. Other forms, conformers and orbital degeneracy aren't counted. Solutes are at 1 mol/L, and water is the pure liquid.", "energies": "Final energies are single points by PySCF, in the def2-TZVPD basis with density fitting, in SMD's continuum of water at 25 °C, with SMD18's radii for Br and I and at least 2 Å for each metal. Elements past Kr have def2's scalar-relativistic core potentials, and there is no other relativity, no spin–orbit coupling and no counterpoise correction. The second continuum is C-PCM, with 1.2 times the van der Waals radii (1.32 Å for H, and at least 2.4 Å for metals) and no surface tensions. The values in a vacuum are on the same structures. There most ions with two or more negative charges don't bind their last electrons, which only the basis holds in. CCSD(T) is a composite estimate of its basis limit in a vacuum, with ωB97M-V's solvation energy added: Hartree–Fock in quadruple zeta, MP2's correlation extrapolated from triple and quadruple zeta (both by PySCF), and Psi4's DLPNO-CCSD(T) less its local MP2 in triple zeta, with its normal cut-offs, but for a tight one on pairs and looser ones on triples. The bases are jun-cc-pV(n+d)Z for H, B to F and Al to Cl, cc-pwCVnZ for the d block, and aug-cc-pwCVnZ less its highest diffuse shell for the heavier p block, with core potentials from Cu on. The d block's outer cores and the heavier p block's d shells are correlated, and other cores are frozen. On 14 small reactions of ours, the local approximation was 0.014 eV (0.6% of their mean size) from canonical CCSD(T) on average, and at most 0.04 eV (3%), and bound every complex a little too weakly. ωB97M-V was repeated in def2-QZVPPD, as a check of the basis. Psi4 repeated ωB97M-V as a second code, with PCMSolver's IEF-PCM on the same spheres, in the median of five tilings. It began from PySCF's orbitals in a small basis, and took from PySCF SMD's surface tensions and any core potentials' integrals.", "water": "With outer waters, a water molecule's chemical potential is the step from (H₂O)₁₂ to (H₂O)₁₃, by the means of about 16 searches of each. Without them, it's that of one molecule in the continuum, at 55.34 mol/L.", "properties": "Charges, spins and Wiberg's bond orders are of ωB97M-V's orbitals in SMD, in intrinsic atomic orbitals that are built on the free atoms' Hartree–Fock orbitals. The frontier levels are that calculation's too, where the lowest empty one is often a diffuse state, and the dipole is about the centre of mass.", "tests": "Of 464 species that were searched again with twice the starts, 13 came out over 14 kJ/mol lower with outer waters, which is 2.5 powers of ten in a constant, and 13 as much higher. The largest fall was 25 kJ/mol. Of 925 searches of outer waters on ions that had several, 1 ended over 25 kJ/mol above their middle one, or the lower of two. Such a stray is left out, but wouldn't be noticed in a complex with a ligand, which nearly always has only one. In 189 reactions with no outer waters, ωB97M-V/def2-QZVPPD was 2.9 kJ/mol from the main method on average (4.2% of their free energies' mean size). In 189 reactions with no outer waters, ωB97M-V by Psi4 was 0.9 kJ/mol from the main method on average (1.3% of their free energies' mean size).", "runs": "The runs below include those on rival forms, whose warnings needn't apply to the forms that are used."}, "results": [{"model": "with 12 outer waters", "equation": "[In(H₂O)₆]³⁺ + N₂H₄ ⇌ [In(N₂H₅)(OH)(H₂O)₄]³⁺ + H₂O", "known_error": "Against 553 binding constants that were measured, or follow from measured constants, ωB97M-V's values with 12 outer waters were 2.5 powers of ten off on average (50% of their mean size), with a mean error of +1.8. The other methods' average misses were: PBE0-D3(BJ) 3.3, r²SCAN-D4 2.9, CCSD(T) 2.5 (on 131). Between like-charged cases that differ only in the ion or the ligand, the 2741 changes were off by 67% of their measured mean size, and 92% of the 1754 of a power of ten or more had the right sign. Within one oxidation state, the 2708 changes were off by 67% of their measured mean size, and 92% of the 1736 of a power of ten or more had the right sign. The check of ωB97M-V, whose marks were 2 powers of ten, 50% and 85%, was missed. For the 270 with a ligand that we class, like this one, as binding by one donor, the mean error was +0.3, with a standard deviation of 1.9. For the 17 with this ion, the mean error was +0.4, with a standard deviation of 2.4. Too few have this case's charges or this ligand to give an error for those.", "scatter": "Independent searches of one solute's outer waters scatter by about 6 kJ/mol, which here is a standard deviation of about 1.4 in the value.", "log₁₀ K of binding": {"ωB97M-V": 1.7, "PBE0-D3(BJ)": 1.8, "r²SCAN-D4": 1.8, "CCSD(T)": 2.3}, "agreement": "The 4 methods agree in sign, and span 0.6, or 35% of ωB97M-V's value. They share the structures and the model of the water, whose errors aren't in that spread."}, {"model": "with no outer waters", "equation": "[In(H₂O)₆]³⁺ + N₂H₄ ⇌ [In(N₂H₅)(OH)(H₂O)₄]³⁺ + H₂O", "known_error": "Against 553 binding constants that were measured, or follow from measured constants, ωB97M-V's values with no outer waters were 9.3 powers of ten off on average (185% of their mean size), with a mean error of +9.3. The other methods' average misses were: PBE0-D3(BJ) 10.0, r²SCAN-D4 10.1, LC-ωPBE-D3(BJ) 10.4, CCSD(T) 9.1 (on 188). Between like-charged cases that differ only in the ion or the ligand, the 2741 changes were off by 121% of their measured mean size, and 93% of the 1754 of a power of ten or more had the right sign. Within one oxidation state, the 2708 changes were off by 120% of their measured mean size, and 93% of the 1736 of a power of ten or more had the right sign. The check of ωB97M-V, whose marks were 2 powers of ten, 50% and 85%, was missed. For the 270 with a ligand that we class, like this one, as binding by one donor, the mean error was +6.9, with a standard deviation of 5.1. For the 17 with this ion, the mean error was +11.2, with a standard deviation of 5.1. Too few have this case's charges or this ligand to give an error for those.", "log₁₀ K of binding": {"ωB97M-V": 5.0, "PBE0-D3(BJ)": 6.6, "r²SCAN-D4": 6.7, "LC-ωPBE-D3(BJ)": 6.1, "CCSD(T)": 5.5}, "agreement": "The 5 methods agree in sign, and span 1.7, or 34% of ωB97M-V's value. They share the structures and the model of the water, whose errors aren't in that spread.", "in_another_continuum": {"ωB97M-V in C-PCM": 9.1}, "repeats": {"ωB97M-V": 4.98, "ωB97M-V/def2-QZVPPD": 4.54, "ωB97M-V by Psi4": 4.95}}], "free_energy's_parts_kJ_per_mol": {"ωB97M-V energy in a vacuum": -108.2, "ωB97M-V SMD solvation": 65.1, "B3LYP-D4 nuclear motion, with spin and symmetry": 14.7, "total with no outer waters": -28.4, "ωB97M-V change to the model with outer waters": 18.5, "total with 12 outer waters": -9.9}, "species": [{"species": "[In(H₂O)₆]³⁺", "spin": "singlet", "coordination_number": 6, "shape": "octahedral", "bonds_to_the_centre": [{"donor": "H₂O", "B3LYP-D4_lengths_Å": [2.191, 2.192, 2.193, 2.193, 2.197, 2.199], "ωB97M-V_bond_orders": [0.33, 0.33, 0.33, 0.33, 0.33, 0.33]}], "ωB97M-V_charges_e": {"In": 1.79, "H₂O, on average": 0.2}, "most_positive_proton": {"on": "O", "ωB97M-V_charge_e": 0.451, "B3LYP-D4_bond_length_Å": 0.974}, "ωB97M-V_levels_eV": {"highest filled": -13.05, "lowest empty": -0.287}, "ωB97M-V_dipole_D": 6.04, "ωB97M-V_SMD_solvation_energy_kJ_per_mol": -1974.4, "CCSD_T1_diagnostic": 0.0109, "B3LYP-D4_zero_point_energy_kJ_per_mol": 389.9, "symmetry_number": 24, "searched": {"relaxations by the learned potential": 264, "constitutions ranked by DFT": 9, "forms that DFT began to relax": 6}, "other_forms": [{"form": "[In(H₂O)₇]³⁺", "spin": "singlet", "shape": "capped trigonal prismatic", "donors": {"H₂O": 7}, "free_energy_above_it_with_no_outer_waters_kJ_per_mol": {"ωB97M-V": 15.3, "PBE0-D3(BJ)": 21.7, "r²SCAN-D4": 11.4, "LC-ωPBE-D3(BJ)": 23.9}}, {"form": "[In(H₂O)₈]³⁺", "spin": "singlet", "shape": "square antiprismatic", "donors": {"H₂O": 8}, "free_energy_above_it_with_no_outer_waters_kJ_per_mol": {"ωB97M-V": 23.5, "PBE0-D3(BJ)": 35.5, "r²SCAN-D4": 18.6, "LC-ωPBE-D3(BJ)": 40.1}}], "forms_compared_with_outer_waters": {"about": "Each is from its own search, and as DFT left it. Their free energies are by ωB97M-V and the learned potential's vibrations, and are unsure by about 10 kJ/mol. ", "forms": [{"form": "[In(H₂O)₆]³⁺", "spin": "singlet", "shape": "octahedral", "donors": {"H₂O": 6}, "free_energy_kJ_per_mol": 0}, {"form": "[In(H₂O)₈]³⁺", "spin": "singlet", "shape": "dodecahedral", "donors": {"H₂O": 8}}]}, "its_clusters_with_outer_waters": [{"hydrogen_bonds_given_to_the_outer_waters": 12, "hydrogen_bonds_taken_from_them": 3, "ωB97M-V_charge_on_them_e": 0.91, "B3LYP-D4_bonds_to_the_centre_Å": {"H₂O": [2.196, 2.199, 2.2, 2.203, 2.204, 2.215]}, "ωB97M-V_chemical_potential_less_that_with_no_outer_waters_kJ_per_mol": -68.6}, {"hydrogen_bonds_given_to_the_outer_waters": 12, "hydrogen_bonds_taken_from_them": 2, "ωB97M-V_charge_on_them_e": 0.98, "B3LYP-D4_bonds_to_the_centre_Å": {"H₂O": [2.168, 2.185, 2.198, 2.198, 2.219, 2.233]}, "ωB97M-V_chemical_potential_less_that_with_no_outer_waters_kJ_per_mol": -74.7}]}, {"species": "N₂H₄", "spin": "singlet", "most_positive_proton": {"on": "N", "ωB97M-V_charge_e": 0.305, "B3LYP-D4_bond_length_Å": 1.021}, "ωB97M-V_most_negative_donor's_charge_e": -0.59, "ωB97M-V_levels_eV": {"highest filled": -9.642, "lowest empty": 1.59}, "ωB97M-V_dipole_D": 2.79, "ωB97M-V_SMD_solvation_energy_kJ_per_mol": -22.7, "CCSD_T1_diagnostic": 0.0088, "B3LYP-D4_zero_point_energy_kJ_per_mol": 139.0, "symmetry_number": 2, "searched": {"relaxations by the learned potential": 132, "constitutions ranked by DFT": 1, "forms that DFT began to relax": 2}, "its_clusters_with_outer_waters": [{"hydrogen_bonds_given_to_the_outer_waters": 0, "hydrogen_bonds_taken_from_them": 2, "ωB97M-V_charge_on_them_e": -0.22, "ωB97M-V_chemical_potential_less_that_with_no_outer_waters_kJ_per_mol": -5.0}, {"hydrogen_bonds_given_to_the_outer_waters": 0, "hydrogen_bonds_taken_from_them": 2, "ωB97M-V_charge_on_them_e": -0.22, "ωB97M-V_chemical_potential_less_that_with_no_outer_waters_kJ_per_mol": 3.2}, {"hydrogen_bonds_given_to_the_outer_waters": 1, "hydrogen_bonds_taken_from_them": 2, "ωB97M-V_charge_on_them_e": -0.2, "ωB97M-V_chemical_potential_less_that_with_no_outer_waters_kJ_per_mol": -6.1}]}, {"species": "[In(N₂H₅)(OH)(H₂O)₄]³⁺", "spin": "singlet", "coordination_number": 6, "shape": "octahedral", "opposite_each_other": ["H₂O and H₂O", "H₂O and OH", "H₂O and amine N of N₂H₅"], "bonds_to_the_centre": [{"donor": "amine N of N₂H₅", "B3LYP-D4_lengths_Å": [2.369], "ωB97M-V_bond_orders": [0.28]}, {"donor": "OH", "B3LYP-D4_lengths_Å": [2.075], "ωB97M-V_bond_orders": [0.55]}, {"donor": "H₂O", "B3LYP-D4_lengths_Å": [2.213, 2.219, 2.231, 2.234], "ωB97M-V_bond_orders": [0.32, 0.31, 0.3, 0.3]}], "ωB97M-V_charges_e": {"In": 1.69, "N₂H₅": 1.09, "H₂O, on average": 0.19, "OH": -0.54}, "the_ligands'_movable_protons_are_on": {"amine N": 1}, "most_positive_proton": {"on": "O", "ωB97M-V_charge_e": 0.448, "B3LYP-D4_bond_length_Å": 0.974}, "ωB97M-V_levels_eV": {"highest filled": -11.38, "lowest empty": -0.136}, "ωB97M-V_dipole_D": 10.31, "ωB97M-V_SMD_solvation_energy_kJ_per_mol": -1901.2, "CCSD_T1_diagnostic": 0.0116, "B3LYP-D4_zero_point_energy_kJ_per_mol": 475.5, "symmetry_number": 1, "searched": {"relaxations by the learned potential": 176, "constitutions ranked by DFT": 14, "forms that DFT began to relax": 9}, "other_forms": [{"form": "[In(N₂H₄)(H₂O)₅]³⁺", "spin": "singlet", "shape": "octahedral", "donors": {"amine N of N₂H₄": 1, "H₂O": 5}, "free_energy_above_it_with_no_outer_waters_kJ_per_mol": {"ωB97M-V": -10.4, "PBE0-D3(BJ)": -8.8, "r²SCAN-D4": -6.2, "LC-ωPBE-D3(BJ)": -8.5}}, {"form": "[In(N₂H₄)(H₂O)₆]³⁺", "spin": "singlet", "shape": "pentagonal bipyramidal", "donors": {"amine N of N₂H₄": 1, "H₂O": 6}, "free_energy_above_it_with_no_outer_waters_kJ_per_mol": {"ωB97M-V": 12.2, "PBE0-D3(BJ)": 19.9, "r²SCAN-D4": 14.1, "LC-ωPBE-D3(BJ)": 22.3}}], "B3LYP-D4_harmonic_wavenumbers_cm⁻¹": "31 57 61 76 82 86 97 102 117 118 131 136 159 202 251 284 305 340 352 363 385 394 465 473 477 494 505 528 635 647 669 684 774 1048 1114 1142 1267 1405 1508 1570 1579 1583 1584 1588 1597 1621 2692 3416 3453 3482 3526 3716 3718 3720 3722 3789 3790 3793 3794 3797", "B3LYP-D4_atoms_Å": "In 0.000 0.000 0.000; N 1.056 -0.157 -2.115; N 1.763 1.078 -2.326; H 1.701 -0.943 -2.252; H 0.326 -0.232 -2.835; H 2.744 0.978 -2.025; H 1.286 1.789 -1.676; O -0.913 0.126 2.018; O -0.214 -2.200 -0.110; O 1.895 -0.474 1.078; O -2.053 0.000 -0.881; O 0.272 2.021 -0.385; H 2.428 0.307 1.311; H -1.872 0.299 2.014; H 0.268 -2.700 0.573; H 0.693 2.481 0.357; H -2.281 0.821 -1.353; H 1.755 1.376 -3.313; H 2.500 -1.082 0.617; H -2.252 -0.727 -1.496; H -0.786 -0.661 2.578; H -1.128 -2.533 -0.095", "forms_compared_with_outer_waters": {"about": "Each is from its own search, and as DFT left it. Their free energies are by ωB97M-V and the learned potential's vibrations, and are unsure by about 10 kJ/mol. ", "forms": [{"form": "[In(N₂H₅)(OH)(H₂O)₄]³⁺", "spin": "singlet", "shape": "octahedral", "donors": {"amine N of N₂H₅": 1, "H₂O": 4, "OH": 1}, "the_ligands'_movable_protons_are_on": {"amine N": 1}, "free_energy_kJ_per_mol": 0}, {"form": "[In(N₂H₄)(H₂O)₆]³⁺", "spin": "singlet", "shape": "capped trigonal prismatic", "donors": {"amine N of N₂H₄": 1, "H₂O": 6}, "free_energy_kJ_per_mol": 11}, {"form": "[In(N₂H₄)(H₂O)₅]³⁺", "spin": "singlet", "shape": "octahedral", "donors": {"amine N of N₂H₄": 1, "H₂O": 5}, "free_energy_kJ_per_mol": 19}]}, "its_clusters_with_outer_waters": [{"hydrogen_bonds_given_to_the_outer_waters": 11, "hydrogen_bonds_taken_from_them": 2, "ωB97M-V_charge_on_them_e": 0.71, "B3LYP-D4_bonds_to_the_centre_Å": {"amine N of N₂H₅": [2.347], "OH": [2.095], "H₂O": [2.175, 2.195, 2.234, 2.265]}, "ωB97M-V_chemical_potential_less_that_with_no_outer_waters_kJ_per_mol": -64.8}], "the_first_cluster's_B3LYP-D4_atoms_Å": "In 0.000 0.000 0.000; N 1.207 -0.465 -1.958; N 1.997 0.654 -2.391; H 1.824 -1.274 -1.808; H 0.557 -0.708 -2.713; H 3.001 0.442 -2.205; H 1.686 1.479 -1.829; O -1.343 0.069 1.709; O 0.030 -2.262 0.114; O 1.731 0.019 1.350; O -1.879 -0.149 -1.198; O 0.373 1.981 -0.570; H 2.513 0.551 1.019; H -2.095 -0.577 1.585; H 0.908 -2.598 -0.190; H 0.673 2.534 0.166; H -1.789 0.186 -2.130; H 1.824 0.821 -3.418; H 2.100 -0.850 1.658; H -2.133 -1.098 -1.289; H -0.908 -0.186 2.578; H -0.661 -2.642 -0.499; O 2.748 -2.368 2.113; H 3.454 -2.417 2.774; H 1.957 -2.816 2.500; O 2.709 -2.695 -0.583; H 2.888 -2.682 0.389; H 2.963 -3.580 -0.887; O -0.729 3.089 -2.690; H -0.297 2.736 -1.856; H -0.016 3.514 -3.189; O 4.370 -0.556 -1.447; H 3.984 -1.414 -1.160; H 5.190 -0.766 -1.919; O -1.510 0.787 -3.734; H -1.231 1.696 -3.406; H -2.326 0.934 -4.237; O -3.302 -1.707 1.285; H -3.019 -2.269 0.545; H -3.428 -2.319 2.027; O -0.280 -0.788 3.984; H 0.579 -0.384 4.184; H -0.070 -1.699 3.669; O -1.932 -2.859 -1.580; H -2.567 -3.590 -1.563; H -1.670 -2.719 -2.528; O -1.233 -2.103 -4.083; H -1.269 -1.127 -4.029; H -0.332 -2.305 -4.379; O 3.833 1.357 0.442; H 4.515 1.476 1.120; H 4.203 0.700 -0.194; O 1.040 0.797 -4.960; H 1.246 0.013 -5.493; H 0.095 0.699 -4.710; O 0.234 -3.182 2.743; H -0.027 -2.983 1.816; H -0.123 -4.059 2.950"}], "run_times": ["a search by a learned potential (OrbMol-v2, with a cheap continuum), with single points by B3LYP-D4 in C-PCM water in PySCF, 3 runs (3 to 25 atoms): 18 to 179 s each on 8 vCPUs (AMD EPYC).", "relaxation of the likeliest forms by B3LYP-D4 in C-PCM water, in PySCF, 3 runs (19 to 28 atoms): 99 to 1,189 s each on 8 vCPUs (AMD EPYC, Intel Xeon).", "a search by a learned potential (OrbMol-v2, with a cheap continuum), with single points and forces by B3LYP-D4 in C-PCM water in PySCF, 2 runs (25 to 28 atoms): 411 to 512 s each on 8 vCPUs (AMD EPYC).", "relaxation of the likeliest forms by B3LYP-D4 in C-PCM water, in PySCF, 2 runs (3 to 6 atoms): 17 to 38 s each on 4 vCPUs (AMD EPYC, Intel Xeon).", "vibrations by B3LYP-D4 in C-PCM water, in PySCF, 2 runs (3 to 6 atoms): 5 to 16 s each on 4 vCPUs (AMD EPYC).", "def2-TZVPD single points in PySCF, in four functionals in SMD water, and in ωB97M-V also in C-PCM and a vacuum, 10 runs (3 to 25 atoms): 11 to 714 s each on 4 vCPUs (AMD EPYC, Intel Xeon).", "vibrations by B3LYP-D4 in C-PCM water, in PySCF, 6 runs (19 to 25 atoms): 238 to 616 s each on 16 vCPUs (AMD EPYC, Intel Xeon).", "a search of outer waters by a learned potential (OrbMol-v2, with a cheap continuum), 10 runs (42 to 61 atoms): 464 to 1,153 s each on 32 vCPUs (AMD EPYC, Intel Xeon).", "relaxation with outer waters by B3LYP-D4 in C-PCM water, in PySCF, 10 runs (42 to 61 atoms): 458 to 1,820 s each on 16 vCPUs (AMD EPYC, Intel Xeon).", "def2-TZVPD single points in PySCF, in three functionals in SMD water, 2 runs (55 atoms): 1,072 to 1,727 s each on 16 vCPUs (AMD EPYC).", "def2-TZVPD single points in PySCF, in three functionals in SMD water, 5 runs (58 to 61 atoms): 802 to 1,906 s each on 32 vCPUs (AMD EPYC, Intel Xeon).", "vibrations with outer waters by B3LYP-D4 in C-PCM water, in PySCF, 9 runs (42 to 58 atoms): 959 to 2,559 s each on 32 vCPUs (AMD EPYC, Intel Xeon).", "def2-TZVPD single points in PySCF, in three functionals in SMD water, 3 runs (42 atoms): 605 to 648 s each on 8 vCPUs (AMD EPYC).", "a search for forms with more bound waters by a learned potential (OrbMol-v2, with a cheap continuum), with single points by B3LYP-D4 in C-PCM water in PySCF (25 atoms): 69 s on 8 vCPUs (AMD EPYC).", "ωB97M-V/def2-QZVPPD single point in SMD water, in PySCF, 2 runs (19 to 22 atoms): 161 to 361 s each on 8 vCPUs (AMD EPYC).", "ωB97M-V/def2-QZVPPD single point in SMD water, in PySCF, 2 runs (3 to 6 atoms): 8 to 13 s each on 4 vCPUs (AMD EPYC, Intel Xeon)."]}